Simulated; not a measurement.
{"formula": "Rb2HgI4", "space_group": "P2_1/m", "property": "orbital make-up of the electronic states", "method": {"name": "r²SCAN+rVV10, with Löwdin's projections of the states", "program": "our DFT code", "known_error": "In our tests on 61 crystals, our DFT code and VASP agreed within 0.05 eV on a centre and 1 point on a share nine times in ten, but another choice of orbitals often changes a share by 10 to 60% of itself, and typically moves a centre by 0.1 eV, or by 0.3 for an early metal's d and 0.7 for a metal's p."}, "notes": ["Our DFT code projects the states on free atoms' orbitals, made orthogonal by Löwdin's method, and our own script averages over energy, so counts and shares are approximate.", "A shell's centre is the mean energy of the middle 80% of its filled states, over all its element's atoms, and its marks are the means around their 10% and 90% points. Its count includes its share of the bonds, so a formally empty shell has one too.", "Energies are from the valence-band top, and states are counted down to −17 eV. A shell may have gaps between its marks, so its centre is a mean and needn't be a level. Weight in a distant band can pull a mark far out, and the centre too.", "The shares of the highest filled and the lowest empty state are means over any states that are degenerate with them. Those within 0.3 eV can differ, since a flatter band nearby can outweigh that state.", "These states are calculated without spin–orbit coupling, which would split Hg 5d, I 5p and Rb 4p.", "The remaining notes are on the crystal's structure and ground state.", "The gap of a halide in r²SCAN+rVV10 is typically 25 to 35% too narrow, by our tests.", "With spin–orbit coupling a gap in r²SCAN+rVV10 is usually too narrow, so it needn't be nearer the real one than the gap without."], "caution": "Some of these results are doubtful; see the notes after them.", "structure": {"cell": {"a": 8.068, "b": 8.185, "c": 9.914, "beta": 108.11}, "sites": [["Rb", "2e", 0.2293, 0.25, 0.0572], ["Rb", "2e", 0.2468, 0.25, 0.5629], ["Hg", "2e", 0.7766, 0.25, 0.1964], ["I", "2e", 0.5879, 0.25, 0.3903], ["I", "2e", 0.59, 0.25, 0.9061], ["I", "4f", 0.0164, 0.5127, 0.2586]], "relaxed_in": "r²SCAN+rVV10", "starting_structure": "a calculated one, made by putting other elements into a structure from the Materials Project or the Crystallography Open Database and relaxing it with the learned potential PET-OMat"}, "values": {"filled_shells": {"Rb 4p": {"electrons_per_atom": 6.0, "centre_eV": -10.11, "lower_mark_eV": -10.2, "upper_mark_eV": -10.0}, "Hg 5d": {"electrons_per_atom": 10.0, "centre_eV": -6.11, "lower_mark_eV": -6.2, "upper_mark_eV": -5.4}, "I 5p": {"electrons_per_atom": 5.6, "centre_eV": -1.22, "lower_mark_eV": -2.8, "upper_mark_eV": -0.5}}, "shares_within_0.3_eV_of_the_valence_band_top_percent": {"I 5p": 95, "Hg 5d": 4, "the rest": 2}, "shares_within_0.3_eV_of_the_conduction_band_bottom_percent": {"I 5p": 40, "the rest": 60}, "shares_of_the_highest_filled_state_percent": {"I 5p": 95, "Hg 5d": 4, "the rest": 1}, "shares_of_the_lowest_empty_state_percent": {"I 5p": 36, "the rest": 64}}, "ground_state": {"method": "r²SCAN+rVV10", "program": "our DFT code", "energy_above_hull_meV_per_atom": 4, "magnetic_order": "none"}, "notes_on_the_results": {"notes": ["The highest energy at which Rb 4p holds most of the states is −9.94 eV, and the next band begins 3.70 eV above that.", "The rest of the states lies in shells that aren't named, such as most elements' outer s, or in no orbital, as between the atoms. At the conduction-band bottom it is so large that the named shells are a poor description. Most metals' empty p shells aren't projected on, so their neighbours' counts and shares take in part of that weight."]}, "run_times": {"this_property": ["Our DFT code, r²SCAN+rVV10 single point with density of states (14 atoms, 36 k-points, 336-point k-mesh for the density of states): 74 s on 16 vCPUs (Intel Xeon)."]}}